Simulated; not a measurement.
{"formula": "Au2Se3", "space_group": "C2/c", "property": "Bader charges", "method": {"name": "r²SCAN+rVV10, with Bader's analysis of the density", "program": "our DFT code", "known_error": "In our tests on over 100 crystals, our DFT code's and VASP's mean charges of an element differed by 0.01 e in the median, and by about 0.3 e at most, in perchlorates, where our DFT code's match a calculation with all the electrons."}, "notes": ["Sites are numbered by element in the order of the structure's list, and are given only where an element's atoms differ by 0.05 e or more.", "A Bader charge is not an oxidation state: in a salt it's usually smaller, and in an alloy it also counts how the atoms share the space.", "Our own script averages the atoms' charges, and gives any maximum of the density on a bond between two like atoms of a non-metal or metalloid to those atoms.", "The values leave out spin–orbit coupling."], "caution": "The crystal's structure or ground state is in some doubt; see the notes after the results.", "structure": {"cell": {"a": 14.227, "b": 5.846, "c": 7.311, "beta": 126.14}, "sites": [["Au", "8f", 0.1619, -0.0084, 0.3119], ["Se", "4e", 0, 0.2272, 0.25], ["Se", "8f", 0.1514, 0.2904, 0.052]], "relaxed_in": "r²SCAN+rVV10", "starting_structure": "a calculated one from the Alexandria database"}, "values": {"mean_charges_e": {"Au": 0.16, "Se": -0.11}, "charges_of_unlike_sites_e": {"Se1": -0.21, "Se2": -0.05}, "mean_basin_volumes_Å3": {"Au": 22.7, "Se": 25.8}}, "ground_state": {"method": "r²SCAN+rVV10", "program": "our DFT code", "energy_above_hull_meV_per_atom": 91, "magnetic_order": "none"}, "notes_on_the_results": {"notes": ["The remaining notes are on the crystal's structure and ground state.", "The crystal's relaxation moved far from the starting structure.", "In r²SCAN+rVV10, a gap as narrow as this crystal's is often half the real one, or less."]}, "run_times": {"this_property": ["Our DFT code, r²SCAN+rVV10 single point with Bader charges (10 atoms, 180 k-points): 17 s on 16 vCPUs (AMD EPYC)."]}}